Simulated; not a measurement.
{"material": "amorphous La₀.₇Ba₀.₃O₁.₃₅ on Si", "family": "amorphous insulators on silicon, germanium and other cubic channels", "design": {"channel": "Si", "host": "La", "guest": "Ba", "share": 0.3, "nitrogen": 0}, "what": "one cell of amorphous La₀.₇Ba₀.₃O₁.₃₅", "formula": "Ba12La28O54", "method": "Quenched from the melt with the learned potential PET-MAD, which also gave the vibrations, and relaxed with its cell in r²SCAN (our DFT code). The gap with vibrations is from one snapshot, so its difference from the gap at rest is noisy. A gap is at Γ. It passes over one filled level for every 20 anions, and up to as many empty ones that are spread over fewer than ten atoms. The optical permittivity is from r²SCAN in VASP.", "check_against_measurements": {"summary": "This method failed its check, against internal photoemission from one group on 12 channels and photoemission from seven groups on silicon. Between channels, a change in the insulator's conduction edge over the channel's valence edge was 0.68 eV off (root mean square), where 0.5 was allowed and predicting no change gives 0.70. A change of insulator was 0.69 eV off for electrons, against 0.64, and 0.87 for holes, against 0.92. Without silica, both were about twice as far off as predicting no change. Against internal photoemission, the conduction edges of insulators other than silica lay 0.5 eV too low on silicon, on average, and 0.5 eV too high on germanium. Barriers for holes were 0.7 eV too high on average, and Al₂O₃'s and HfO₂'s on silicon 0.9 to 2.3 eV too high. Nine of the alloy channels weren't compared, SiGe among them. The channel's gap, which the barrier for electrons subtracts, is unchecked, as are the density, the permittivity and the bonds.", "properties": {}}, "caveats": ["By our own rule, a cell is partly crystallised if its cations' strongest Bragg peak is over half a perfect crystal's. Glassy ones have 0.15 to 0.4 of it, and some lie between.", "The hybrid's gaps of these glasses can miss those of real films by about 2 eV either way. Silica's is 9.9 eV against a measured 8.9 (Afanas'ev and Stesmans, 2000)."], "quench_ps": 13.8, "partly_crystallised": false, "density_g_cm3": 5.484, "optical_permittivity_zz": 3.828, "gap_ev": {"r2scan": 3.008, "hse06": 3.932, "dielectric_dependent_pbe0": 4.754, "dielectric_dependent_pbe0_with_vibrations": 4.728}, "cations": {"Ba": {"anions_around": 5.5, "median_bond_angstrom": 2.679}, "La": {"anions_around": 5.679, "median_bond_angstrom": 2.422}}, "largest_force_left_ev_angstrom": 0.022, "structure_from_learned_potential": {"lattice_angstrom": [[12.508, 0.0, 0.0], [0.0, 12.508, 0.0], [0.0, 0.0, 12.508]], "sites_fractional": [["O", 0.5596, 0.3995, 0.5378], ["La", 0.133, 0.1822, 0.0746], ["La", 0.4918, 0.2158, 0.9634], ["La", 0.595, 0.7744, 0.2063], ["O", 0.7715, 0.9713, 0.5779], ["Ba", 0.8943, 0.5057, 0.7297], ["La", 0.6049, 0.2535, 0.426], ["La", 0.3775, 0.8128, 0.4759], ["O", 0.0828, 0.3012, 0.9534], ["La", 0.8625, 0.6981, 0.1467], ["O", 0.2953, 0.6124, 0.883], ["O", 0.0518, 0.4912, 0.4348], ["La", 0.4226, 0.3092, 0.2034], ["Ba", 0.8666, 0.1405, 0.5504], ["La", 0.0117, 0.2068, 0.7991], ["O", 0.4964, 0.6313, 0.1269], ["O", 0.2087, 0.4993, 0.6395], ["O", 0.1617, 0.2712, 0.7237], ["O", 0.5087, 0.7282, 0.8709], ["La", 0.6932, 0.4302, 0.1866], ["La", 0.1238, 0.5143, 0.2678], ["O", 0.7391, 0.6776, 0.5533], ["O", 0.0368, 0.383, 0.1792], ["La", 0.1425, 0.6415, 0.5468], ["O", 0.0059, 0.0481, 0.6928], ["O", 0.1188, 0.0548, 0.9317], ["O", 0.2919, 0.2771, 0.537], ["La", 0.9187, 0.2951, 0.302], ["O", 0.4913, 0.7136, 0.3594], ["O", 0.8633, 0.3059, 0.8805], ["Ba", 0.2479, 0.1442, 0.3868], ["O", 0.7919, 0.5404, 0.0687], ["O", 0.3125, 0.1467, 0.1448], ["O", 0.8081, 0.2985, 0.1309], ["O", 0.2448, 0.6634, 0.1529], ["La", 0.8835, 0.603, 0.426], ["La", 0.752, 0.2026, 0.9737], ["O", 0.0486, 0.2261, 0.4162], ["O", 0.9485, 0.3191, 0.6528], ["O", 0.5749, 0.1357, 0.115], ["O", 0.9972, 0.6599, 0.2849], ["La", 0.3722, 0.7244, 0.0171], ["La", 0.3526, 0.7205, 0.7515], ["O", 0.4467, 0.6228, 0.6155], ["O", 0.7497, 0.6915, 0.2974], ["La", 0.3779, 0.5926, 0.2699], ["Ba", 0.8759, 0.8408, 0.6844], ["La", 0.1035, 0.344, 0.5541], ["O", 0.4346, 0.3599, 0.7319], ["O", 0.3221, 0.2057, 0.9009], ["La", 0.1383, 0.9333, 0.741], ["Ba", 0.6031, 0.0208, 0.6879], ["La", 0.382, 0.4459, 0.5797], ["O", 0.0043, 0.8131, 0.0971], ["Ba", 0.6143, 0.5635, 0.4376], ["O", 0.2664, 0.8381, 0.8873], ["La", 0.4505, 0.0242, 0.2199], ["Ba", 0.1028, 0.7003, 0.9451], ["O", 0.0162, 0.5289, 0.8912], ["O", 0.982, 0.0946, 0.1292], ["La", 0.6263, 0.8965, 0.9413], ["O", 0.2936, 0.4252, 0.27], ["Ba", 0.1447, 0.8124, 0.2538], ["La", 0.6265, 0.3493, 0.7053], ["La", 0.6164, 0.6969, 0.6935], ["Ba", 0.7538, 0.0644, 0.2023], ["Ba", 0.6064, 0.5526, 0.9535], ["La", 0.9619, 0.9598, 0.9927], ["O", 0.7829, 0.0247, 0.9652], ["O", 0.6564, 0.2013, 0.5941], ["O", 0.6947, 0.8425, 0.7811], ["O", 0.2309, 0.7928, 0.6228], ["Ba", 0.2191, 0.4255, 0.854], ["O", 0.725, 0.8034, 0.0759], ["O", 0.5025, 0.0302, 0.8892], ["La", 0.3247, 0.1992, 0.7107], ["O", 0.6266, 0.2295, 0.8435], ["O", 0.4604, 0.8789, 0.0845], ["O", 0.7718, 0.1903, 0.3599], ["O", 0.6838, 0.5268, 0.7635], ["Ba", 0.6838, 0.8573, 0.4527], ["O", 0.2503, 0.6708, 0.3907], ["O", 0.5463, 0.4076, 0.3019], ["O", 0.9692, 0.6634, 0.5863], ["O", 0.4539, 0.1833, 0.3363], ["La", 0.3226, 0.009, 0.9316], ["O", 0.0093, 0.8466, 0.845], ["O", 0.8026, 0.4459, 0.3468], ["La", 0.9426, 0.4141, 0.0135], ["O", 0.6089, 0.9453, 0.2814], ["O", 0.5491, 0.3742, 0.0607], ["O", 0.319, 0.9427, 0.3541], ["O", 0.2979, 0.0238, 0.7452], ["O", 0.5207, 0.85, 0.5863]]}, "structure_after_r2scan": {"lattice_angstrom": [[12.457, 0.364, 0.081], [0.364, 12.369, -0.451], [0.081, -0.451, 12.608]], "sites_fractional": [["O", 0.5614, 0.3747, 0.5404], ["La", 0.1503, 0.2084, 0.0665], ["La", 0.4625, 0.2469, 0.8767], ["La", 0.6019, 0.7642, 0.2079], ["O", 0.8012, 0.9516, 0.594], ["Ba", 0.9081, 0.5197, 0.7475], ["La", 0.6119, 0.2366, 0.4074], ["La", 0.3812, 0.8091, 0.4799], ["O", 0.0461, 0.2862, 0.9376], ["La", 0.8765, 0.7066, 0.1425], ["O", 0.2891, 0.6041, 0.8982], ["O", 0.0678, 0.4884, 0.4265], ["La", 0.4456, 0.2857, 0.1775], ["Ba", 0.8762, 0.1142, 0.5214], ["La", 0.96, 0.2255, 0.7899], ["O", 0.5164, 0.6193, 0.1181], ["O", 0.2335, 0.5356, 0.6561], ["O", 0.0851, 0.336, 0.7266], ["O", 0.5062, 0.6831, 0.8557], ["La", 0.698, 0.4748, 0.2101], ["La", 0.1299, 0.5081, 0.2574], ["O", 0.7421, 0.6749, 0.5449], ["O", 0.0426, 0.3744, 0.1675], ["La", 0.1474, 0.6396, 0.5393], ["O", 0.0815, 0.0928, 0.6966], ["O", 0.144, 0.0423, 0.9574], ["O", 0.2438, 0.2751, 0.5458], ["La", 0.9207, 0.2689, 0.2722], ["O", 0.4954, 0.7048, 0.3547], ["O", 0.8201, 0.3375, 0.8866], ["Ba", 0.2395, 0.1472, 0.3765], ["O", 0.7819, 0.558, 0.0702], ["O", 0.3202, 0.126, 0.1393], ["O", 0.7928, 0.3239, 0.13], ["O", 0.2619, 0.6773, 0.1458], ["La", 0.8826, 0.5995, 0.4243], ["La", 0.7049, 0.2216, 0.9916], ["O", 0.037, 0.2178, 0.4137], ["O", 0.8812, 0.3102, 0.6373], ["O", 0.5877, 0.1399, 0.1524], ["O", 0.9991, 0.6617, 0.282], ["La", 0.3912, 0.7184, 0.0089], ["La", 0.3396, 0.6779, 0.7463], ["O", 0.4565, 0.6031, 0.6109], ["O", 0.7531, 0.6736, 0.2872], ["La", 0.3891, 0.579, 0.2535], ["Ba", 0.877, 0.8184, 0.705], ["La", 0.0613, 0.3476, 0.5428], ["O", 0.3798, 0.3327, 0.7376], ["O", 0.2871, 0.2326, 0.9281], ["La", 0.1623, 0.9328, 0.7625], ["Ba", 0.6111, 0.0267, 0.6923], ["La", 0.3769, 0.413, 0.5865], ["O", 0.0057, 0.8385, 0.1133], ["Ba", 0.5979, 0.5534, 0.4613], ["O", 0.2857, 0.838, 0.8877], ["La", 0.4512, 0.0171, 0.2345], ["Ba", 0.1138, 0.7202, 0.961], ["O", 0.0064, 0.554, 0.932], ["O", 0.9964, 0.1288, 0.1469], ["La", 0.6413, 0.9201, 0.9601], ["O", 0.2971, 0.4168, 0.2206], ["Ba", 0.1555, 0.8124, 0.2647], ["La", 0.6911, 0.3332, 0.6765], ["La", 0.6134, 0.6976, 0.7003], ["Ba", 0.7561, 0.0314, 0.1998], ["Ba", 0.6249, 0.5212, 0.9366], ["La", 0.9768, 0.9861, 0.0115], ["O", 0.7855, 0.0449, 0.9822], ["O", 0.6739, 0.1719, 0.5616], ["O", 0.6885, 0.8453, 0.7958], ["O", 0.2344, 0.7907, 0.6245], ["Ba", 0.196, 0.4333, 0.8714], ["O", 0.7381, 0.8285, 0.0995], ["O", 0.5205, 0.0591, 0.9043], ["La", 0.2371, 0.1973, 0.7172], ["O", 0.6355, 0.2279, 0.8041], ["O", 0.4766, 0.8846, 0.0746], ["O", 0.7877, 0.1707, 0.349], ["O", 0.7027, 0.5277, 0.7443], ["Ba", 0.6894, 0.8518, 0.4616], ["O", 0.2553, 0.6607, 0.3848], ["O", 0.538, 0.4207, 0.2869], ["O", 0.973, 0.642, 0.5974], ["O", 0.4442, 0.1872, 0.3426], ["La", 0.3426, 0.013, 0.9519], ["O", 0.0153, 0.8684, 0.8511], ["O", 0.8063, 0.4434, 0.3549], ["La", 0.9236, 0.4181, 0.0207], ["O", 0.6079, 0.9378, 0.2957], ["O", 0.5444, 0.3415, 0.0196], ["O", 0.3195, 0.9384, 0.3604], ["O", 0.3142, 0.0407, 0.7662], ["O", 0.5278, 0.8437, 0.5847]]}, "run_times": ["r²SCAN and HSE06 on the channel's crystal in our DFT code (8 atoms): 26 s on 16 vCPUs (Intel Xeon).", "melt, quench and vibrations of the glass with PET-MAD, 6 runs (94 atoms): 910 to 2,899 s each on 4 vCPUs (AMD EPYC, Intel Xeon).", "r²SCAN relaxation of the glass in our DFT code, 6 runs (94 atoms): 314 to 965 s each on 16 vCPUs (AMD EPYC, Intel Xeon).", "levels of the glass in our DFT code, once with HSE06 and twice with dielectric-dependent PBE0, 6 runs (94 atoms): 373 to 571 s each on 16 vCPUs (AMD EPYC, Intel Xeon).", "melt and quench of the insulator on the channel with PET-MAD, 10 runs (205 atoms): 444 to 1,368 s each on 16 vCPUs (AMD EPYC, Intel Xeon).", "r²SCAN relaxation of the stack in our DFT code, 10 runs (205 atoms): 143 to 849 s each on 16 vCPUs (AMD EPYC, Intel Xeon)."]}